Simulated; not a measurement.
{"formula": "Ra2AmIrO6", "space_group": "Fm-3m", "property": "band gap", "method": {"name": "HSE06, without phonons or spin–orbit coupling", "program": "our DFT code", "known_error": "We have no test on such magnets, and in our tests on four magnetic dioxides of actinides HSE06 missed the measured gap by 0.3 eV on average."}, "notes": ["With americium this gap may depend on the code: in our one test, of its diiodide, VASP's was 0.4 eV narrower than our DFT code's.", "HSE06 with spin–orbit coupling isn't set up here for magnets.", "Spin–orbit coupling, which is left out, splits a partly filled f shell, and may change this gap markedly.", "The remaining notes are on the crystal's structure and ground state.", "Nearly all the compounds of Am and Ra from which the hull is built are copies of like elements' compounds, so a missing competing phase is likelier than usual.", "A partly filled 5f shell has several states in r²SCAN, and a calculation can end in one that is up to 0.1 eV per atom above the lowest, with another gap and another ranking of the magnetic orders. In our tests against measurement, r²SCAN bound trivalent americium too weakly, by about 0.8 eV for each Am atom, and tetravalent by 0.4. So it can make americium divalent where it really isn't.", "The ground state's moments on americium are the spins alone, without the orbital moments that spin–orbit coupling brings. In trivalent americium, the usual kind, the orbital moment cancels the spin, so americium may really have no moment.", "r²SCAN puts the filled 5f levels of americium too high and the empty ones too low, which can close a gap, and then makes its magnetic order unreliable.", "Without a U, r²SCAN can turn an insulating oxide or halide with moments into a metal.", "The magnetic orders were compared without spin–orbit coupling, which is strong on Ir, and can change which is lowest.", "r²SCAN can give a metal moments that are too large, or that the real one lacks, and can choose the wrong order."], "caution": "Some of these results are doubtful; see the notes after them.", "structure": {"cell": {"a": 8.501}, "sites": [["Ra", "8c", 0.25, 0.25, 0.25], ["Am", "4a", 0, 0, 0], ["Ir", "4b", 0.5, 0.5, 0.5], ["O", "24e", 0.2651, 0, 0]], "relaxed_in": "r²SCAN", "starting_structure": "a guess, made by putting other elements into another crystal's structure, with its cell estimated from like compounds, by learned potentials and a fit to DFT's volumes"}, "values": {"band_gap_eV": 0.17, "gap_type": "direct", "valence_top_at": "Γ", "conduction_bottom_at": "Γ", "least_direct_gap_eV": 0.17, "band_gap_with_spin_orbit_eV": null}, "ground_state": {"method": "r²SCAN", "program": "our DFT code", "energy_above_hull_meV_per_atom": 3, "band_gap_eV": 0.0, "band_gap_with_spin_orbit_eV": 0.0, "magnetic_order": "ferrimagnetic"}, "notes_on_the_results": {"notes": ["Both edges belong to the majority spin.", "HSE06's state is the lower of two that were found with the d or f orbitals filled differently, by 59 meV per atom.", "HSE06 can hold up moments and open a false gap in a compound of a 4d or 5d metal that is really a metal, as many ruthenates and molybdates are."]}, "run_times": {"this_property": ["Our DFT code, HSE06 single point with band energies, 5 runs (10 atoms, 5×5×5 k-mesh, bands at 7 k-points, spin-polarised): 6.5 to 8.1 min each on 32 vCPUs, summing to 37 min.", "Our DFT code, PBEsol+U single point, 6 runs (10 atoms, 16 k-points, spin-polarised): 9 to 33 s each on 4 vCPUs (Intel Xeon), summing to 1.7 min.", "Our DFT code, PBEsol+U search for the lowest filling of the orbitals (10 atoms, 16 k-points, spin-polarised, light settings): 2.6 min on 4 vCPUs (Intel Xeon).", "Together these used 20 vCPU-hours."]}}